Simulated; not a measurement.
{"series": "Guests on sites of Ag at the intrinsic stacking fault on (1 1 1) in fcc Ag", "what_changes": "the guest", "about": "These values are gathered from the members' own records, and the series may have further members that aren't given here. A pair of members is compared in the methods that have both. The methods disagree on it if two put it in opposite orders, each by more than any stated margin, and it's otherwise too close to tell if one is within that margin. Signs are counted likewise. A percentage is null where the mean size is within the margin. Agreement between methods doesn't show that they're right.", "quantities": [{"quantity": "the segregation energy on the site nearest the fault's middle, in eV", "methods_and_checks": [{"for": ["a vacancy of Ag"], "about": "Each energy is against a site far from the fault, and is negative where the fault binds the guest. r²SCAN relaxed a member in VASP 6.6.1, with plane waves and PAW, and any other functional is a single point on that structure, scaled to its own volume but for HSE06 and TASK. These segregation energies haven't been checked against measurements. Any checks and tests that are quoted were made in another program, our DFT code, on like cells. On six nonmagnetic solutes in metals, the two programs' segregation energies differed on average by 0.005 eV (6%) in r²SCAN, and 0.006 (9%) in PBEsol and RPBE."}, {"for": ["Li on a site of Ag", "Be on a site of Ag", "Mg on a site of Ag", "Al on a site of Ag", "Si on a site of Ag", "P on a site of Ag", "S on a site of Ag", "Ca on a site of Ag", "Sc on a site of Ag", "Cu on a site of Ag", "Zn on a site of Ag", "Ga on a site of Ag", "As on a site of Ag", "Se on a site of Ag", "Zr on a site of Ag", "Pd on a site of Ag", "Cd on a site of Ag", "In on a site of Ag", "Sn on a site of Ag", "Sb on a site of Ag", "Te on a site of Ag", "La on a site of Ag", "Hf on a site of Ag", "Ir on a site of Ag", "Pt on a site of Ag", "Au on a site of Ag", "Pb on a site of Ag", "Bi on a site of Ag"], "about": "Each energy is against a site far from the fault, and is negative where the fault binds the guest. r²SCAN relaxed a member in VASP 6.6.1, with plane waves and PAW, and any other functional is a single point on that structure, scaled to its own volume but for HSE06 and TASK. No segregation energy has been checked directly. The changes that they imply in an intrinsic fault's energy missed their check against four measured alloys of Cu and Ag, with 5 to 10% of solute: all fell, as measured, but the median error was 75% (8 mJ/m²), and the three of Cu fell too far. Any checks and tests that are quoted were made in another program, our DFT code, on like cells. On six nonmagnetic solutes in metals, the two programs' segregation energies differed on average by 0.005 eV (6%) in r²SCAN, and 0.006 (9%) in PBEsol and RPBE."}], "members": [{"member": "a vacancy of Ag", "r2SCAN": -0.004, "PBEsol": 0.001, "RPBE": -0.003}, {"member": "Li on a site of Ag", "r2SCAN": -0.005, "PBEsol": -0.005, "RPBE": -0.004}, {"member": "Be on a site of Ag", "r2SCAN": -0.005, "PBEsol": -0.016, "RPBE": -0.002}, {"member": "Mg on a site of Ag", "r2SCAN": -0.011, "PBEsol": -0.02, "RPBE": -0.008}, {"member": "Al on a site of Ag", "r2SCAN": -0.016, "PBEsol": -0.035, "RPBE": -0.009}, {"member": "Si on a site of Ag", "r2SCAN": -0.035, "PBEsol": -0.059, "RPBE": -0.019}, {"member": "P on a site of Ag", "r2SCAN": -0.044, "PBEsol": -0.071, "RPBE": -0.022}, {"member": "S on a site of Ag", "r2SCAN": -0.057, "PBEsol": -0.079, "RPBE": -0.033}, {"member": "Ca on a site of Ag", "r2SCAN": -0.028, "PBEsol": -0.032, "RPBE": -0.022}, {"member": "Sc on a site of Ag", "r2SCAN": 0.006, "PBEsol": 0.006, "RPBE": 0.005}, {"member": "Cu on a site of Ag", "r2SCAN": 0.007, "PBEsol": 0.006, "RPBE": 0.005}, {"member": "Zn on a site of Ag", "r2SCAN": -0.006, "PBEsol": -0.017, "RPBE": -0.005}, {"member": "Ga on a site of Ag", "r2SCAN": -0.017, "PBEsol": -0.036, "RPBE": -0.011}, {"member": "As on a site of Ag", "r2SCAN": -0.044, "PBEsol": -0.073, "RPBE": -0.024}, {"member": "Se on a site of Ag", "r2SCAN": -0.06, "PBEsol": -0.088, "RPBE": -0.035}, {"member": "Zr on a site of Ag", "r2SCAN": 0.032, "PBEsol": 0.031, "RPBE": 0.025}, {"member": "Pd on a site of Ag", "r2SCAN": 0.02, "PBEsol": 0.029, "RPBE": 0.016}, {"member": "Cd on a site of Ag", "r2SCAN": -0.011, "PBEsol": -0.021, "RPBE": -0.008}, {"member": "In on a site of Ag", "r2SCAN": -0.02, "PBEsol": -0.04, "RPBE": -0.013}, {"member": "Sn on a site of Ag", "r2SCAN": -0.037, "PBEsol": -0.063, "RPBE": -0.022}, {"member": "Sb on a site of Ag", "r2SCAN": -0.054, "PBEsol": -0.083, "RPBE": -0.032}, {"member": "Te on a site of Ag", "r2SCAN": -0.066, "PBEsol": -0.096, "RPBE": -0.04}, {"member": "La on a site of Ag", "r2SCAN": -0.038, "PBEsol": -0.045, "RPBE": -0.028}, {"member": "Hf on a site of Ag", "r2SCAN": 0.027, "PBEsol": 0.025, "RPBE": 0.021}, {"member": "Ir on a site of Ag", "r2SCAN": 0.043, "PBEsol": 0.059, "RPBE": 0.032}, {"member": "Pt on a site of Ag", "r2SCAN": 0.025, "PBEsol": 0.033, "RPBE": 0.019}, {"member": "Au on a site of Ag", "r2SCAN": 0.004, "PBEsol": 0.004, "RPBE": 0.003}, {"member": "Pb on a site of Ag", "r2SCAN": -0.035, "PBEsol": -0.06, "RPBE": -0.021}, {"member": "Bi on a site of Ag", "r2SCAN": -0.052, "PBEsol": -0.079, "RPBE": -0.03}], "agreement": {"margin": 0.01, "all methods": {"on_each_member's_sign": {"agree": 19, "disagree": 0, "too_close_to_tell": 10}, "on_each_pair's_order": {"agree": 290, "disagree": 0, "too_close_to_tell": 116}}, "PBEsol against r2SCAN": {"on_each_member's_sign": {"agree": 22, "disagree": 0, "too_close_to_tell": 7}, "on_each_pair's_order": {"agree": 327, "disagree": 0, "too_close_to_tell": 79}, "mean_difference": -0.0118, "mean_absolute_difference_as_percent_of_the_mean_size": 51.8, "mean_absolute_difference_in_changes_between_members_as_percent_of_their_mean_size": 45.4}, "RPBE against r2SCAN": {"on_each_member's_sign": {"agree": 19, "disagree": 0, "too_close_to_tell": 10}, "on_each_pair's_order": {"agree": 296, "disagree": 0, "too_close_to_tell": 110}, "mean_difference": 0.00745, "mean_absolute_difference_as_percent_of_the_mean_size": 36.1, "mean_absolute_difference_in_changes_between_members_as_percent_of_their_mean_size": 36.6}}}, {"quantity": "the segregation energy on the next site, 3.6 Å from the fault's middle, in eV", "methods_and_checks": [{"for": ["a vacancy of Ag"], "about": "Each energy is against a site far from the fault, and is negative where the fault binds the guest. r²SCAN relaxed a member in VASP 6.6.1, with plane waves and PAW, and any other functional is a single point on that structure, scaled to its own volume but for HSE06 and TASK. These segregation energies haven't been checked against measurements. Any checks and tests that are quoted were made in another program, our DFT code, on like cells. On six nonmagnetic solutes in metals, the two programs' segregation energies differed on average by 0.005 eV (6%) in r²SCAN, and 0.006 (9%) in PBEsol and RPBE."}, {"for": ["Li on a site of Ag", "Be on a site of Ag", "Mg on a site of Ag", "Al on a site of Ag", "Si on a site of Ag", "P on a site of Ag", "S on a site of Ag", "Ca on a site of Ag", "Sc on a site of Ag", "Cu on a site of Ag", "Zn on a site of Ag", "Ga on a site of Ag", "As on a site of Ag", "Se on a site of Ag", "Zr on a site of Ag", "Pd on a site of Ag", "Cd on a site of Ag", "In on a site of Ag", "Sn on a site of Ag", "Sb on a site of Ag", "Te on a site of Ag", "La on a site of Ag", "Hf on a site of Ag", "Ir on a site of Ag", "Pt on a site of Ag", "Au on a site of Ag", "Pb on a site of Ag", "Bi on a site of Ag"], "about": "Each energy is against a site far from the fault, and is negative where the fault binds the guest. r²SCAN relaxed a member in VASP 6.6.1, with plane waves and PAW, and any other functional is a single point on that structure, scaled to its own volume but for HSE06 and TASK. No segregation energy has been checked directly. The changes that they imply in an intrinsic fault's energy missed their check against four measured alloys of Cu and Ag, with 5 to 10% of solute: all fell, as measured, but the median error was 75% (8 mJ/m²), and the three of Cu fell too far. Any checks and tests that are quoted were made in another program, our DFT code, on like cells. On six nonmagnetic solutes in metals, the two programs' segregation energies differed on average by 0.005 eV (6%) in r²SCAN, and 0.006 (9%) in PBEsol and RPBE."}], "members": [{"member": "a vacancy of Ag", "r2SCAN": -0.002, "PBEsol": 0.004, "RPBE": -0.001}, {"member": "Li on a site of Ag", "r2SCAN": 0.001, "PBEsol": 0.001, "RPBE": 0.0}, {"member": "Be on a site of Ag", "r2SCAN": 0.007, "PBEsol": -0.002, "RPBE": 0.007}, {"member": "Mg on a site of Ag", "r2SCAN": 0.0, "PBEsol": -0.006, "RPBE": -0.001}, {"member": "Al on a site of Ag", "r2SCAN": 0.002, "PBEsol": -0.011, "RPBE": 0.004}, {"member": "Si on a site of Ag", "r2SCAN": -0.007, "PBEsol": -0.022, "RPBE": 0.001}, {"member": "P on a site of Ag", "r2SCAN": -0.019, "PBEsol": -0.035, "RPBE": -0.007}, {"member": "S on a site of Ag", "r2SCAN": -0.03, "PBEsol": -0.04, "RPBE": -0.016}, {"member": "Ca on a site of Ag", "r2SCAN": -0.011, "PBEsol": -0.011, "RPBE": -0.008}, {"member": "Sc on a site of Ag", "r2SCAN": 0.0, "PBEsol": -0.001, "RPBE": -0.002}, {"member": "Cu on a site of Ag", "r2SCAN": 0.004, "PBEsol": 0.003, "RPBE": 0.003}, {"member": "Zn on a site of Ag", "r2SCAN": 0.003, "PBEsol": -0.004, "RPBE": 0.002}, {"member": "Ga on a site of Ag", "r2SCAN": 0.001, "PBEsol": -0.012, "RPBE": 0.002}, {"member": "As on a site of Ag", "r2SCAN": -0.019, "PBEsol": -0.036, "RPBE": -0.008}, {"member": "Se on a site of Ag", "r2SCAN": -0.031, "PBEsol": -0.045, "RPBE": -0.017}, {"member": "Zr on a site of Ag", "r2SCAN": 0.006, "PBEsol": 0.004, "RPBE": 0.003}, {"member": "Pd on a site of Ag", "r2SCAN": 0.006, "PBEsol": 0.01, "RPBE": 0.006}, {"member": "Cd on a site of Ag", "r2SCAN": -0.001, "PBEsol": -0.008, "RPBE": -0.001}, {"member": "In on a site of Ag", "r2SCAN": -0.003, "PBEsol": -0.016, "RPBE": 0.0}, {"member": "Sn on a site of Ag", "r2SCAN": -0.011, "PBEsol": -0.027, "RPBE": -0.003}, {"member": "Sb on a site of Ag", "r2SCAN": -0.022, "PBEsol": -0.039, "RPBE": -0.01}, {"member": "Te on a site of Ag", "r2SCAN": -0.034, "PBEsol": -0.05, "RPBE": -0.019}, {"member": "La on a site of Ag", "r2SCAN": -0.018, "PBEsol": -0.021, "RPBE": -0.013}, {"member": "Hf on a site of Ag", "r2SCAN": 0.006, "PBEsol": 0.002, "RPBE": 0.004}, {"member": "Ir on a site of Ag", "r2SCAN": 0.018, "PBEsol": 0.021, "RPBE": 0.014}, {"member": "Pt on a site of Ag", "r2SCAN": 0.008, "PBEsol": 0.01, "RPBE": 0.007}, {"member": "Au on a site of Ag", "r2SCAN": 0.001, "PBEsol": 0.0, "RPBE": 0.001}, {"member": "Pb on a site of Ag", "r2SCAN": -0.01, "PBEsol": -0.025, "RPBE": -0.003}, {"member": "Bi on a site of Ag", "r2SCAN": -0.02, "PBEsol": -0.036, "RPBE": -0.009}], "agreement": {"margin": 0.01, "all methods": {"on_each_member's_sign": {"agree": 5, "disagree": 0, "too_close_to_tell": 24}, "on_each_pair's_order": {"agree": 133, "disagree": 0, "too_close_to_tell": 273}}, "PBEsol against r2SCAN": {"on_each_member's_sign": {"agree": 11, "disagree": 0, "too_close_to_tell": 18}, "on_each_pair's_order": {"agree": 216, "disagree": 0, "too_close_to_tell": 190}, "mean_difference": -0.00748, "mean_absolute_difference_as_percent_of_the_mean_size": 82.1, "mean_absolute_difference_in_changes_between_members_as_percent_of_their_mean_size": 57.8}, "RPBE against r2SCAN": {"on_each_member's_sign": {"agree": 5, "disagree": 0, "too_close_to_tell": 24}, "on_each_pair's_order": {"agree": 139, "disagree": 0, "too_close_to_tell": 267}, "mean_difference": 0.00383, "mean_absolute_difference_as_percent_of_the_mean_size": 47.5, "mean_absolute_difference_in_changes_between_members_as_percent_of_their_mean_size": 44.9}}}]}